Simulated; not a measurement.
{"formula": "Ba2CuPO", "space_group": "P2_1/m", "property": "electric field gradients and quadrupole couplings", "method": {"name": "r²SCAN", "program": "dft", "known_error": "In our tests on 74 crystals, 83 quadrupole couplings of various elements lay typically 10% from the measured ones, and within 25% four times in five, though small ones can be far off."}, "notes": ["The gradients are for atoms at rest. Vzz is the tensor's principal value of largest size. A coupling is the size of eQVzz/h, for the isotope's tabulated quadrupole moment Q (Stone, IAEA, INDC(NDS)-0833, 2021). A site's number counts its element's sites in the structure's order.", "The remaining notes are on the crystal's structure and ground state.", "r²SCAN binds monovalent Cu in oxides too weakly against divalent Cu and the metal, by about 0.1 eV for each Cu atom in our test against measurement. So it makes Cu₂O unstable against CuO and Cu, though the real one is stable.", "r²SCAN puts Cu's and Ag's filled d levels too high, so such a compound's gap is typically 0.6 to 1.1 eV too narrow, and can close."], "values": {"sites": {"Ba1": {"Vzz_1e21_V_per_m2": 6.07, "asymmetry": 0.11, "isotope": "137Ba", "quadrupole_coupling_size_MHz": 34.6, "highest_NQR_line_MHz": 17.4}, "Ba2": {"Vzz_1e21_V_per_m2": 3.67, "asymmetry": 0.74, "isotope": "137Ba", "quadrupole_coupling_size_MHz": 20.9, "highest_NQR_line_MHz": 11.4}, "Cu": {"Vzz_1e21_V_per_m2": 14.0, "asymmetry": 0.26, "Vzz_axis": "along c", "isotope": "63Cu", "quadrupole_coupling_size_MHz": 74.5, "highest_NQR_line_MHz": 37.7}, "P": {"Vzz_1e21_V_per_m2": -1.99, "asymmetry": 0.61}, "O": {"Vzz_1e21_V_per_m2": 3.19, "asymmetry": 0.36, "isotope": "17O", "quadrupole_coupling_size_MHz": 1.97, "highest_NQR_line_MHz": 0.578}}}, "structure": {"cell": {"a": 6.925, "b": 4.108, "c": 8.755, "beta": 108}, "sites": [["Ba", "2e", 0.2034, 0.25, 0.3872], ["Ba", "2e", 0.2236, 0.25, 0.9672], ["Cu", "2e", 0.5178, 0.25, 0.7474], ["P", "2e", 0.6479, 0.25, 0.2955], ["O", "2e", 0.8316, 0.25, 0.8336]], "relaxed_in": "r²SCAN", "starting_structure": "a calculated one from the Alexandria database"}, "ground_state": {"method": "r²SCAN", "program": "dft", "energy_above_hull_meV_per_atom": 60, "magnetic_order": "none"}, "notes_on_the_results": {"notes": ["By Löwdin's projections, Cu's d orbitals hold 9.72 electrons, and dxy + dx²−y² − (dxz + dyz)/2 − dz² is −0.01, with z along the axis of Vzz. These counts move charge from anions to cations, so they compare only between sites with like neighbours, and to about 0.03 electron. A positive imbalance makes Vzz more positive, but uneven p orbitals, which aren't counted, often outweigh it."]}, "run_times": {"this_property": ["r²SCAN single point with electric field gradients (10 atoms, 144 k-points): 13 s on 4 vCPUs (AMD EPYC).", "r²SCAN single point (10 atoms, 144 k-points): 22 s on 4 vCPUs (AMD EPYC).", "Together these used 2.3 vCPU-minutes."]}}